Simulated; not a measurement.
{"material": "amorphous SiO₂/largely crystalline HfO₂ with an oxide layer of 75% Sr and 25% Ca", "family": "dipole layers between amorphous silica and largely crystalline hafnia", "design": {"dopant": "Sr", "codopant": "Ca", "share": 25}, "added_cations_1e14_per_cm2": {"Ca": 1.81, "Sr": 5.44}, "method": "Learned potentials made this structure. NEP89 quenched the two films, and PET-MAD relaxed them, and then, with every mass set to 25 u, melted the middle of the stack at 5000 K, held it at 3200 K for 4.5 ps, cooled it to 1400 K in 9 ps and then to 100 K, and relaxed it. r²SCAN at 500 eV (PAW, Γ point, dipole correction) then relaxed it for up to 12 steps, towards 0.12 eV/Å. Atoms tagged 0 stayed where the potentials put them, and those tagged 2 moved as one body. The undoped stacks' and crystalline oxides' values were calculated beforehand in the DFT code, with the same PAW files. A threshold shift is the vacuum step of a blank, which is the same stack with a layer of HfO₂, less this stack's.", "check_against_measurements": "This method missed its check: for six elements, differences between mean shifts were 0.32 V off, where 0.25 was allowed and predicting no change gives 0.44. That supports a large change's direction, and not its size. The other quantities are unchecked. No measured shift was compared for Ca. Measured with Sr alone, in other stacks: the most negative of five caps of unknown dose (Kirsch et al., Applied Physics Letters, 2008), whose shifts were 0.25 to 0.6 V in size (Sivasubramani et al., VLSI Symposium 2007).", "limits": "There is no silicon channel, gate metal or fixed charge, and the layer was put at the interface by hand. The potentials have no explicit long-range electrostatics. PET-MAD's energies favour large dipoles more than r²SCAN's do, so it probably exaggerates differences between layers. The slab's free faces can set its gap. The melt's height is fixed by an assumed volume for each oxide, which the added thickness mostly repeats.", "note": "This is one small glass. Its step scatters from glass to glass by 0.6 to 1.2 V, depending on the layer, so only the mean of many is a prediction. A state's shares are as the DFT code divides it among the atoms, and another division would give other shares.", "zero_of_the_shifts": "The blank only adds HfO₂ to HfO₂, which should shift nothing, yet its vacuum step lies 0.26 ± 0.05 V from that of the stack with no layer, for an unknown cause. So the zero of these shifts is unsure by about that much, and those from the blank were mostly more negative than the measured ones.", "threshold_shift_of_all_cells_V": {"mean": -1.085, "standard_error": 0.088, "cells": 127, "mean_from_the_stack_with_no_layer": -0.816}, "r2SCAN": {"vacuum_step_hafnia_less_silica_eV": 0.167, "slab_gap_eV": 3.713, "highest_filled_state_shares": {"Si": 0.01, "O": 0.93, "Hf": 0.03, "Sr": 0.03, "Ca": 0.0}, "lowest_empty_state_shares": {"Si": 0.3, "O": 0.65, "Hf": 0.0, "Sr": 0.01, "Ca": 0.04}, "threshold_shift_V": -2.141, "largest_force_left_eV_per_angstrom": 0.538, "dopants": {"Ca": {"effective_coordination_number": 4.96, "oxygen_bond_angstrom": 2.329, "share_of_its_oxygens_on_Si": 0.6, "share_of_its_oxygens_on_Hf": 0.4}, "Sr": {"effective_coordination_number": 5.89, "oxygen_bond_angstrom": 2.546, "share_of_its_oxygens_on_Si": 0.61, "share_of_its_oxygens_on_Hf": 0.46}}, "Si_O_Si_bridges": 42, "oxygens_on_one_Si": 12, "O_O_bonds": 0}, "structure_from_the_learned_potentials": {"cell_angstrom": [10.5, 10.5, 29.0], "elements": "Si Si O O O Si O Si Si O O Si O O Si O O O O O O Si O O Si Si Si Si O O O Si O O O O Si O Si O O O O O Si O O O Si O O Si O Si O O Si O O O Si O Si O O O O O Si O Si O O O O Hf O Hf O Hf O O Hf O Hf Hf O O Hf O O O Hf O Hf O Hf O O O Hf O Hf O Hf Hf O Hf O O O O O O O O O O O O Hf O O O O Hf Hf O O Hf O O O Hf Hf Hf O Hf O O Hf O O O O O O Sr Ca Sr Sr O Sr Sr O Sr O O O Ca", "tags": "0110110001000111101101101011110110011101111111001001001110100000110001002121111122221222211212122111112211122121112121212212121212222122211122111111111111111111", "positions_angstrom": [[5.265, 9.789, 6.31], [7.588, 5.717, 9.41], [1.664, 7.093, 13.201], [4.364, 3.748, 6.715], [8.708, 5.244, 10.495], [1.177, 6.083, 14.52], [2.082, 4.79, 7.366], [4.171, 7.804, 8.324], [0.012, 1.104, 7.037], [0.585, 6.35, 10.826], [4.382, 6.175, 8.043], [0.307, 8.926, 6.046], [2.952, 1.602, 7.52], [0.81, 4.623, 13.934], [8.757, 8.996, 11.327], [8.646, 0.112, 11.327], [3.954, 1.615, 13.013], [5.263, 8.869, 7.688], [9.971, 8.416, 12.305], [2.482, 5.96, 15.544], [6.665, 4.502, 8.836], [3.078, 9.402, 10.624], [1.835, 2.93, 9.262], [0.81, 10.486, 6.149], [1.434, 3.769, 12.674], [8.231, 9.89, 6.283], [3.833, 5.89, 16.542], [6.652, 6.921, 12.105], [5.048, 5.879, 15.533], [1.428, 2.2, 13.154], [0.596, 0.721, 8.535], [4.922, 0.369, 12.626], [8.845, 0.431, 14.949], [3.448, 6.298, 5.674], [4.139, 8.991, 5.384], [7.369, 8.45, 11.99], [0.825, 7.589, 11.869], [7.527, 2.303, 10.148], [2.056, 1.378, 8.853], [10.469, 6.856, 15.129], [9.153, 8.36, 9.882], [6.124, 0.816, 11.668], [6.609, 6.545, 10.44], [4.004, 9.734, 11.878], [10.281, 4.953, 10.426], [1.723, 8.702, 11.115], [1.498, 8.148, 5.255], [10.365, 4.466, 8.842], [7.638, 1.412, 11.509], [6.758, 9.815, 5.624], [2.825, 8.132, 7.465], [6.206, 3.207, 9.763], [8.307, 6.558, 8.135], [2.994, 7.885, 5.858], [3.876, 8.15, 9.857], [2.803, 0.278, 9.806], [2.615, 1.5, 14.044], [8.932, 0.849, 6.674], [0.326, 3.855, 11.456], [9.318, 9.075, 5.356], [3.603, 5.219, 6.935], [0.397, 2.699, 6.927], [4.455, 2.186, 7.322], [5.073, 0.924, 6.485], [5.423, 3.774, 11.032], [8.041, 2.322, 12.768], [5.297, 2.321, 8.721], [10.45, 8.149, 7.464], [1.056, 3.74, 8.035], [5.06, 6.891, 12.418], [9.045, 8.014, 8.294], [8.076, 9.159, 7.716], [2.057, 5.671, 23.686], [3.951, 4.707, 17.725], [9.053, 5.671, 23.682], [9.025, 8.518, 18.253], [8.898, 8.415, 16.348], [3.713, 5.815, 19.62], [0.374, 7.426, 18.161], [7.189, 0.563, 19.655], [9.046, 2.862, 23.742], [2.052, 0.421, 23.692], [0.304, 1.713, 23.32], [0.308, 0.459, 21.736], [8.117, 2.188, 14.775], [9.06, 9.55, 22.222], [9.058, 0.422, 23.693], [0.303, 3.185, 21.933], [3.805, 6.961, 23.318], [7.437, 2.139, 18.403], [5.459, 4.514, 20.056], [5.554, 8.111, 23.745], [7.254, 5.994, 19.578], [5.55, 0.42, 23.678], [2.071, 8.513, 18.499], [7.313, 0.454, 21.736], [2.056, 4.298, 22.214], [8.994, 4.498, 20.026], [2.071, 4.592, 20.036], [6.25, 2.279, 15.242], [5.693, 3.206, 18.512], [2.072, 9.738, 20.117], [9.05, 4.296, 22.216], [7.291, 5.707, 21.736], [0.305, 5.9, 19.572], [3.855, 0.71, 19.573], [3.568, 7.14, 17.626], [5.548, 4.301, 22.218], [2.057, 2.863, 23.742], [9.015, 7.059, 19.803], [2.055, 8.113, 23.744], [0.57, 9.889, 17.947], [2.161, 7.094, 19.902], [5.551, 1.844, 20.039], [7.309, 8.431, 21.933], [10.181, 2.007, 18.464], [5.55, 5.669, 23.696], [9.079, 10.059, 19.982], [3.793, 0.452, 21.73], [3.037, 2.394, 15.313], [5.556, 9.542, 22.215], [5.548, 2.861, 23.742], [0.13, 4.752, 17.949], [3.806, 8.428, 21.925], [5.563, 9.786, 20.032], [3.8, 1.712, 23.312], [9.02, 3.543, 18.068], [3.802, 3.175, 21.917], [7.3, 7.296, 17.997], [7.304, 6.96, 23.32], [0.308, 8.431, 21.923], [0.309, 5.708, 21.731], [7.298, 3.181, 21.923], [0.471, 0.615, 19.579], [0.308, 6.965, 23.314], [2.057, 9.549, 22.216], [3.809, 5.704, 21.734], [5.615, 8.552, 18.115], [2.146, 1.719, 19.54], [3.75, 9.749, 18.112], [7.3, 1.715, 23.314], [9.06, 8.111, 23.745], [5.396, 7.028, 19.609], [4.3, 1.916, 17.88], [5.402, 10.154, 13.952], [8.894, 3.553, 16.025], [7.243, 9.834, 18.104], [0.221, 9.473, 15.268], [4.122, 5.562, 10.85], [3.997, 8.133, 14.218], [1.988, 3.096, 17.53], [5.434, 8.82, 16.19], [7.365, 9.083, 14.691], [5.005, 3.929, 13.704], [2.401, 10.456, 14.488], [8.221, 6.005, 15.706], [7.413, 6.211, 13.317], [2.862, 4.395, 12.317], [7.18, 4.668, 18.016], [4.693, 0.698, 15.974]]}, "structure_after_r2SCAN": {"cell_angstrom": [10.5, 10.5, 29.0], "elements": "Si Si O O O Si O Si Si O O Si O O Si O O O O O O Si O O Si Si Si Si O O O Si O O O O Si O Si O O O O O Si O O O Si O O Si O Si O O Si O O O Si O Si O O O O O Si O Si O O O O Hf O Hf O Hf O O Hf O Hf Hf O O Hf O O O Hf O Hf O Hf O O O Hf O Hf O Hf Hf O Hf O O O O O O O O O O O O Hf O O O O Hf Hf O O Hf O O O Hf Hf Hf O Hf O O Hf O O O O O O Sr Ca Sr Sr O Sr Sr O Sr O O O Ca", "tags": "0110110001000111101101101011110110011101111111001001001110100000110001002121111122221222211212122111112211122121112121212212121212222122211122111111111111111111", "positions_angstrom": [[5.265, 9.789, 6.31], [7.546, 5.737, 9.375], [1.774, 7.028, 12.823], [4.364, 3.748, 6.715], [8.628, 5.248, 10.47], [1.443, 6.087, 14.215], [2.082, 4.79, 7.366], [4.171, 7.804, 8.324], [0.012, 1.104, 7.037], [0.494, 6.366, 10.662], [4.382, 6.175, 8.043], [0.307, 8.926, 6.046], [2.952, 1.602, 7.52], [0.625, 4.734, 13.778], [8.709, 9.031, 11.313], [8.556, 0.147, 11.338], [3.794, 1.569, 12.708], [5.263, 8.869, 7.688], [9.959, 8.426, 12.25], [2.838, 5.666, 14.935], [6.665, 4.502, 8.836], [3.012, 9.388, 10.556], [1.833, 2.929, 9.26], [0.81, 10.486, 6.149], [1.271, 3.748, 12.591], [8.231, 9.89, 6.283], [3.96, 5.655, 16.199], [6.687, 6.9, 12.009], [5.294, 5.654, 15.369], [1.242, 2.177, 13.031], [0.596, 0.721, 8.535], [4.82, 0.33, 12.463], [8.465, 0.136, 14.887], [3.448, 6.298, 5.674], [4.139, 8.991, 5.384], [7.318, 8.466, 11.918], [0.767, 7.618, 11.663], [7.464, 2.35, 10.221], [2.056, 1.378, 8.853], [11.096, 7.082, 15.085], [9.14, 8.404, 9.869], [5.923, 0.639, 11.332], [6.561, 6.61, 10.336], [3.862, 9.61, 11.886], [10.19, 4.962, 10.378], [1.576, 8.754, 10.85], [1.498, 8.148, 5.255], [10.365, 4.466, 8.842], [7.401, 1.327, 11.482], [6.758, 9.815, 5.624], [2.825, 8.132, 7.465], [6.158, 3.24, 9.771], [8.307, 6.558, 8.135], [2.994, 7.885, 5.858], [3.847, 8.13, 9.848], [2.845, 0.298, 9.784], [2.515, 1.492, 13.816], [8.932, 0.849, 6.674], [0.162, 3.84, 11.401], [9.318, 9.075, 5.356], [3.603, 5.219, 6.935], [0.397, 2.699, 6.927], [4.455, 2.186, 7.322], [5.073, 0.924, 6.485], [5.33, 3.824, 10.996], [7.438, 2.13, 12.881], [5.297, 2.321, 8.721], [10.45, 8.149, 7.464], [1.056, 3.74, 8.035], [5.12, 6.84, 12.409], [9.045, 8.014, 8.294], [8.076, 9.159, 7.716], [1.886, 5.265, 23.283], [3.87, 4.431, 17.311], [8.882, 5.265, 23.279], [8.745, 8.128, 17.938], [8.865, 7.992, 16.012], [3.564, 5.404, 19.245], [0.135, 7.23, 17.954], [7.031, 0.201, 19.251], [8.875, 2.455, 23.339], [1.881, 0.014, 23.289], [0.133, 1.306, 22.917], [0.137, 0.053, 21.333], [7.634, 1.833, 14.861], [8.889, 9.144, 21.819], [8.887, 0.016, 23.29], [0.132, 2.779, 21.53], [3.634, 6.554, 22.915], [7.404, 1.773, 18.042], [5.316, 4.118, 19.61], [5.384, 7.704, 23.342], [7.006, 5.607, 19.194], [5.38, 0.014, 23.275], [1.915, 8.187, 18.086], [7.142, 0.047, 21.333], [1.885, 3.892, 21.812], [8.887, 4.104, 19.661], [1.882, 4.214, 19.596], [5.899, 2.197, 15.763], [5.586, 2.808, 17.915], [1.872, 9.344, 19.728], [8.88, 3.89, 21.813], [7.12, 5.301, 21.333], [0.13, 5.611, 19.214], [3.664, 0.414, 19.233], [3.476, 6.887, 17.196], [5.377, 3.894, 21.816], [1.886, 2.457, 23.34], [8.774, 6.659, 19.452], [1.884, 7.707, 23.341], [0.591, 9.683, 17.483], [2.029, 6.708, 19.449], [5.434, 1.462, 19.524], [7.139, 8.025, 21.53], [10.125, 1.73, 18.078], [5.379, 5.262, 23.294], [8.926, 9.676, 19.537], [3.622, 0.045, 21.328], [2.986, 2.44, 15.01], [5.385, 9.136, 21.812], [5.377, 2.455, 23.34], [-0.101, 4.58, 17.492], [3.635, 8.021, 21.522], [5.4, 9.404, 19.644], [3.629, 1.305, 22.909], [8.891, 3.229, 17.772], [3.631, 2.769, 21.514], [7.052, 6.994, 17.669], [7.133, 6.554, 22.917], [0.137, 8.025, 21.52], [0.139, 5.302, 21.328], [7.127, 2.775, 21.52], [0.324, 0.26, 19.178], [0.137, 6.558, 22.911], [1.886, 9.143, 21.814], [3.638, 5.298, 21.331], [5.381, 8.228, 17.819], [1.947, 1.382, 19.328], [3.568, 9.489, 17.766], [7.13, 1.308, 22.911], [8.889, 7.704, 23.342], [5.176, 6.673, 19.264], [3.931, 1.676, 17.608], [5.426, 10.302, 13.822], [8.81, 3.171, 15.679], [7.031, 9.514, 17.661], [0.05, 9.508, 15.087], [4.022, 5.582, 10.899], [3.835, 8.14, 14.001], [1.814, 2.867, 17.336], [5.12, 8.637, 15.896], [7.11, 8.67, 14.664], [4.83, 3.818, 13.709], [2.332, 10.46, 14.306], [8.946, 5.651, 15.214], [7.61, 6.196, 13.097], [2.704, 4.353, 12.239], [7.077, 4.321, 17.646], [4.317, 0.398, 15.838]]}, "run_times": ["melt and quench of 2 cells with the learned potential PET-MAD, 64 runs (160 atoms): 2,532 to 5,174 s each on 4 vCPUs (AMD EPYC, Intel Xeon).", "r²SCAN relaxation, 127 runs (160 atoms): 103 to 1,049 s each on 16 vCPUs (AMD EPYC, Intel Xeon).", "HSE06 single point, 4 runs (160 atoms): 415 to 643 s each on 16 vCPUs (AMD EPYC)."]}